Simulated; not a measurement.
{"formula": "CoSbS3", "space_group": "Pnma", "property": "point defect", "of": {"defect": "Ni on Sb's site"}, "method": {"name": "r²SCAN supercell at one k-point, searched from several starting structures in PBEsol, corrected for its size, and set against HSE06's band edges", "program": "VASP 6.6.1, with our DFT code for the band edges and the permittivity, and pydefect 0.10.1 for the correction", "known_error": "Twenty-nine levels of Ti to Cu, nearly all in tetrahedral semiconductors, were 0.2 eV from measured ones on average, but both in gaps of over 3.5 eV were 0.8 too high; formation energies were 0.5 eV off for Schottky and Frenkel pairs, nearly all in halides, and a like calculation of neutral oxygen vacancies was 0.8 eV off."}, "notes": ["Charges from +1 to −3 were calculated, in a supercell of 80 atoms whose images lie 11.1 Å apart. There, at one mean-value k-point, away from Γ, VASP relaxed 27 defect structures with PBEsol, and then, with r²SCAN, the best at each charge that the defect held. A relaxation stops, often at its first step in the second functional, once it is predicted to gain under 4 meV more in the first or 8 meV in the second, and that gain is counted. One that runs out of steps may have up to 50 meV left. The size correction (after Kumagai and Oba) uses a static permittivity of 19 to 62 by axis."], "caution": "Some of these results are doubtful; see the notes after them.", "values": {"host_band_gap_eV": 1.05, "stable_charges": [0, -1, -2], "transition_levels": [{"charges": "0/-1", "above_valence_band_eV": 0.21, "below_conduction_band_eV": 0.84}, {"charges": "-1/-2", "above_valence_band_eV": 0.95, "below_conduction_band_eV": 0.11}], "formation_energy_with_fermi_level_at_valence_band_top_eV": {"+1": 1.98, "0": 1.24, "-1": 1.45, "-2": 2.4, "-3": 3.54}, "formation_energy_with_fermi_level_in_mid_gap_eV": 0.92, "growth_for_these_energies": {"favours_the_defect": "most", "chemical_potentials_from_elements_at_0_K_eV": {"Ni": -1.01, "Sb": -0.49}, "in_equilibrium_with": ["the phases into which the crystal would decompose, in its place", "solid CoS₂ from the Materials Project", "solid Co₃S₄ from the Materials Project", "solid Sb₂S₃ from the Materials Project", "solid NiCo₂S₄ from the Materials Project"]}, "unpaired_electrons": {"0": 1, "-1": 2, "-2": 1}, "capture_of_a_carrier": {"charge_before": 0, "captures": "electron", "zero_phonon_line_eV": 0.84, "relaxation_energy_eV": 0.27, "mean_phonon_energy_meV": 30, "huang_rhys_factor": null, "classical_barrier_to_nonradiative_capture_eV": 0.3, "emission_peak_if_radiative_eV": 0.57, "emission_width_at_300_K_eV": 0.29}}, "structure": {"cell": {"a": 8.502, "b": 3.537, "c": 12.551}, "sites": [["Co", "4c", 0.1565, 0.25, 0.0463], ["Sb", "4c", 0.0191, 0.25, 0.6653], ["S", "4c", 0.1831, 0.25, 0.4925], ["S", "4c", 0.2813, 0.25, 0.2067], ["S", "4c", 0.4991, 0.25, 0.5969]], "relaxed_in": "r²SCAN", "starting_structure": "a calculated one from the Alexandria database"}, "ground_state": {"method": "r²SCAN", "program": "our DFT code", "energy_above_hull_meV_per_atom": 36, "magnetic_order": "none"}, "notes_on_the_results": {"notes": ["Aligned by the mean electrostatic potential, HSE06's valence-band top lies 0.39 eV below r²SCAN's, and its conduction-band bottom 0.20 eV above r²SCAN's, whose gap is 0.46 eV with the supercell's settings. These values leave out spin–orbit coupling, which hardly changes the ground state's gap. Unless it is said below, a deep level stays put while those edges move, so its depth changes by that edge's shift.", "At a charge of −1, with two unpaired electrons and 68% of the atoms' spin on one Ni, it has 4 S at 2.22 to 2.50 Å, where Sb had 4 S at 2.51 to 2.99 Å, and lies 0.8 Å off the site. At a charge of −2, with one unpaired electron and 72% of the atoms' spin on one Ni, it has 3 S at 2.16 to 2.19 Å, where Sb had 4 S at 2.51 to 2.99 Å (of which 1 S is now 2.91 Å away), and lies 1.2 Å off the site. At a charge of 0, with one unpaired electron and 62% of the atoms' spin on one Ni, it has 5 S at 2.26 to 2.41 Å, where Sb had 4 S at 2.51 to 2.99 Å (of which 1 S is now 3.85 Å away), and lies 0.8 Å off the site.", "At a charge of −3 it or the atoms near it can rearrange, but the best such structure that was found misses being stable by 0.09 eV where it comes nearest: it has 3 S at 2.07 to 2.11 Å, where Sb had 4 S at 2.51 to 2.99 Å (of which 1 S is now 3.48 Å away), and lies 1.7 Å off the site.", "These energies put the crystal 36 meV per atom above its competing phases of other formulas, so it is taken as level with them, which narrows the chemical potentials' range or fixes them.", "At a charge of 0 the defect can capture an electron from the conduction-band bottom, which frees 0.84 eV. The atoms then move, by 14.8 amu^½ Å in mass-weighted distance, and give 0.27 eV to phonons, so the emission peaks at 0.57 eV. Of that relaxation, 0.07 eV is the correction for the cell's size, mostly for the ions' polarisation beyond it. The motion and its forces are only those within the cell. By the forces that set off that motion, the phonons' mean energy is 30 meV, and so the Huang–Rhys factor is 9.2. That makes the band 0.21 eV wide at half its height in the cold, and 0.29 eV at 300 K. The two states' parabolas cross 0.30 eV up, which is the classical barrier to capture without light. Any error in HSE06's gap passes into these energies. Stiff modes rule the phonons' mean energy, and far softer ones the atoms' motion, so that Huang–Rhys factor can't be trusted. This isn't the light of a transition within Ni's own d or f shells, which wasn't calculated. In our tests in GaN, this method's emission peaks were 0.15 to 0.9 eV too low.", "Where Ni has a partly filled d or f shell, its levels are less sure, since r²SCAN misplaces such a shell. That near the conduction-band bottom, and at so high a charge, (−1/−2) may not lie in the gap at all, given the error of the correction for the cell's size. Not every starting structure settled in the search for a distortion that traps a hole at a charge of −3, so a lower state at a charge of −2 may have been missed.", "At a charge of +1, where it isn't stable, the last carriers may be the band's own, which only so small a cell holds near the defect. The level (−1/−2) lies inside r²SCAN's own conduction band, and would leave the gap if it moved with that edge to HSE06's. Only the nearest neighbours are listed, so longer bonds may be left out. HSE06 may make the gap of a non-magnetic compound of Co far too wide, as it does pyrite's by over 1 eV, so levels may lie nearer one edge or both than is given. The edges' error also passes into the formation energies of charged states, and of those with a shallow or localised carrier.", "The remaining notes are on the crystal's structure and ground state.", "In r²SCAN, a gap as narrow as this crystal's is often half the real one, or less."]}, "run_times": {"this_property": ["Our DFT code, r²SCAN single point (20 atoms, 32 k-points): 16 s on 4 vCPUs (Intel Xeon).", "Our DFT code, r²SCAN single point (20 atoms, 165 k-points): 17 s on 16 vCPUs (Intel Xeon).", "Our DFT code, HSE06 single point with band energies (20 atoms, 48 k-points, bands at 5 k-points): 94 s on 32 vCPUs (AMD EPYC).", "Our DFT code, r²SCAN single point with band energies (20 atoms, 64 k-points, bands at 4 k-points): 33 s on 4 vCPUs (Intel Xeon).", "Our DFT code, r²SCAN DFPT Γ-point phonons, permittivity and Born charges with their ground state (20 atoms, 60 k-points, further k-points of its own for the field's response): 5.7 min on 16 vCPUs (Intel Xeon).", "Our DFT code, r²SCAN DFPT Γ-point phonons with their ground state (20 atoms, 240 k-points): 4.7 min on 16 vCPUs (Intel Xeon).", "pydefect, finite-size charge corrections, 36 runs: 2 to 4 s each on 4 vCPUs, summing to 88 s.", "Its runs, timed or not, include those on the perfect crystal, and any on an element, but not those behind its hull of competing phases."]}}